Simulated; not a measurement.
{"formula": "BeZnSn2As4", "space_group": "I-4", "property": "point defect", "of": {"defect": "interstitial H"}, "method": {"name": "HSE06 supercell at one k-point, with the atoms held where r²SCAN left them after a search in PBEsol, and corrected for its size", "program": "VASP 6.6.1, with our DFT code for the band gap and the permittivities, our DFT code for the step to the valence-band top, and pydefect 0.10.1 for the correction", "known_error": "Hydrogen's levels were 0.09 eV from measured ones on average in eight semiconductors. Any check of this hybrid's levels against measurement, here or in the notes, used r²SCAN's step from the supercell's highest filled level to the valence-band top. None was repeated with the hybrid's own step, which is used here. That step is calculated in our DFT code, and is taken to be the same in VASP."}, "notes": ["Charges from +1 to −1 were calculated, in a supercell of 48 atoms whose images lie 10.7 Å apart. There, at one mean-value k-point, away from Γ, VASP relaxed nine defect structures with PBEsol, and then, with r²SCAN, the best at each charge that the defect held. A relaxation stops, often at its first step in the second functional, once it is predicted to gain under 4 meV more in the first or 8 meV in the second, and that gain is counted. One that runs out of steps may have up to 50 meV left. The size correction (after Kumagai and Oba) uses a static permittivity of 14.3 to 14.4 by axis.", "Only its likeliest places were calculated, so a lower one may have been missed. Only the nearest neighbours are listed, so longer bonds may be left out.", "The remaining notes are on the crystal's structure and ground state.", "With spin–orbit coupling a gap in r²SCAN is usually too narrow, so it needn't be nearer the real one than the gap without."], "structure": {"cell": {"a": 5.73, "c": 11.554}, "sites": [["Be", "2a", 0, 0, 0], ["Zn", "2c", 0, 0.5, 0.25], ["Sn", "2b", 0, 0, 0.5], ["Sn", "2d", 0, 0.5, 0.75], ["As", "8g", 0.2119, 0.2362, 0.1197]], "relaxed_in": "r²SCAN", "starting_structure": "a calculated one from the Open Quantum Materials Database"}, "values": {"host_band_gap_eV": 1.15, "stable_charges": [1, -1], "transition_levels": [{"charges": "+1/-1", "above_valence_band_eV": 0.81, "below_conduction_band_eV": 0.34}]}, "ground_state": {"method": "r²SCAN", "program": "our DFT code", "energy_above_hull_meV_per_atom": 5, "magnetic_order": "none"}, "notes_on_the_results": {"notes": ["VASP then ran HSE06 on three of the defect's structures and on the perfect cell, with the atoms held. Those are the states that were stable in r²SCAN or might become so, and the hybrid hasn't tested any other charge. The valence-band top is the perfect cell's highest level, moved by HSE06's own step from its k-point to the true top, and the gap of 1.2 eV is HSE06's by our DFT code. These values leave out spin–orbit coupling, which narrows the ground state's gap by 0.11 eV. The step from the perfect cell's highest filled level to the valence-band top is 0.55 eV, by two HSE06 runs in our DFT code on r²SCAN's structures: the perfect supercell at its one k-point, and the crystal's own cell on a k-mesh. Having only one k-point shifts that level, usually downwards through the exact exchange, and counting the step from it cancels that error.", "As the Fermi level rises through the gap, the defect's charge goes from +1 to −1. (+1/−1) lies 0.81 eV above the valence-band top and 0.34 eV below the conduction-band bottom. It takes more than one electron at once (negative U), and there the charge 0 lies 0.33 eV higher by a hydrogen-like estimate.", "Counting from the valence-band top, the study from r²SCAN's energies, in the same gap, has (+1/−1) at 0.77 eV.", "At a charge of +1, it has 1 As at 1.53 Å. At a charge of −1, it has 1 As at 1.56 Å.", "The remaining notes are on the crystal's structure and ground state.", "At its size, the gap in r²SCAN is typically 20 to 40% too narrow, by our tests, and can be under half the real one."]}, "run_times": {"this_property": ["Our DFT code, r²SCAN single point (8 atoms, 4×4×4 k-mesh): 10 s on 4 vCPUs (Intel Xeon Platinum 8488C).", "Our DFT code, HSE06 single point with band energies (8 atoms, 75 k-points, bands at 2 k-points): 56 s on 16 vCPUs (AMD EPYC).", "Our DFT code, r²SCAN single point with band energies (8 atoms, 5×5×5 k-mesh, bands at 4 k-points): 11 s on 4 vCPUs (Intel Xeon Platinum 8488C).", "Our DFT code, r²SCAN DFPT Γ-point phonons, permittivity and Born charges with their ground state (8 atoms, 200 k-points, further k-points of its own for the field's response): 5.3 min on 4 vCPUs (Intel Xeon 6975P-C).", "pydefect, finite-size charge corrections, 11 runs: 2 to 3 s each on 4 vCPUs, summing to 27 s.", "Our DFT code, HSE06 single point of the perfect supercell for the step to the valence-band top (48 atoms, 1 k-point): 10 s on 16 vCPUs (Intel Xeon).", "Our DFT code, HSE06 single point with band edges for the step to the valence-band top (8 atoms, 125 k-points): 10 s on 16 vCPUs (Intel Xeon).", "Its runs, timed or not, include those on the perfect crystal, and the semilocal search for the defect's structures."]}}